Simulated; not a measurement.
{"formula": "Ba2TiSnO6", "space_group": "Fm-3m", "property": "doping limits", "method": {"name": "r²SCAN supercells of the charged native defects, at one k-point, corrected for their size, and set against HSE06's band edges", "program": "VASP 6.6.1, with our DFT code for the band edges and the permittivity, and pydefect 0.10.1 for the correction", "known_error": "Where two crystals' limits differed by 0.75 eV or more, the one with the lower value had reached the higher measured carrier density in 26 of 26 p-type pairs, mostly against three oxides, and 36 of 47 n-type ones, and in wide gaps the limits can be too hopeful by 0.7 eV or more."}, "notes": ["A limit is the Fermi level at which the first of these native defects costs nothing, and says nothing of whether a dopant dissolves or is shallow.", "The remaining notes are on the crystal's structure and ground state.", "In a wide-gap oxide of Ti, V, Nb, Ta, Mo or W, the gap in r²SCAN is typically 0 to 15% below the measured edge of absorption, by our tests."], "values": {"host_band_gap_eV": 4.48, "p_type_limit_above_valence_band_eV": 0.89, "n_type_limit_below_conduction_band_eV": 0.98, "growth_for_these_limits": "the best for each doping", "are_only_lower_bounds": true}, "structure": {"cell": {"a": 8.124}, "sites": [["Ba", "8c", 0.25, 0.25, 0.25], ["Ti", "4a", 0, 0, 0], ["Sn", "4b", 0.5, 0.5, 0.5], ["O", "24e", 0.2441, 0, 0]], "relaxed_in": "r²SCAN", "starting_structure": "a calculated one from the Alexandria database"}, "ground_state": {"method": "r²SCAN", "program": "our DFT code", "energy_above_hull_meV_per_atom": 0, "magnetic_order": "none"}, "notes_on_the_results": {"notes": ["The limits are from vacancies of Ba, Ti, Sn and O; interstitial Ba, Ti, Sn and O; the antisites O on Ba, O on Ti, O on Sn, Ba on O, Ti on O, Ti on Ba, Sn on O, Sn on Ba, Ba on Sn and Sn on Ti. Net charges are in brackets, with any spin. With its electrons paired, each is taken at its usual charges, or, if it has none, at growing charges of both signs, up to one that is too great for it, and beyond 4 only as far as its ions' full charges lead. Unpaired electrons are tried where one of those states has a level for them. A listed state needn't be the defect's stable one anywhere in the gap, and at a high charge may include carriers that the host traps beside it. The supercell has 60 atoms, and its images lie 9.9 Å apart. There, at one mean-value k-point, away from Γ, VASP relaxed 106 defect structures with PBEsol, and then, with r²SCAN, each defect's best at each charge that it held. A relaxation stops, often at its first step in the second functional, once it is predicted to gain under 4 meV more in the first or 8 meV in the second, and that gain is counted. One that runs out of steps may have up to 50 meV left. The size correction (after Kumagai and Oba) uses a static permittivity of 30.", "Aligned by the mean electrostatic potential, HSE06's valence-band top lies 0.78 eV below r²SCAN's, and its conduction-band bottom 0.34 eV above r²SCAN's, whose gap is 3.37 eV with the supercell's settings. These values leave out spin–orbit coupling, which hardly changes the ground state's gap. HSE06 can make a gap this wide too narrow, and both limits too hopeful. In our tests the limits were up to 0.7 eV too hopeful in main-group oxides and nitrides, and the gaps fell shortest in salts, while those of titanates and a tantalate were about right. The chemical potentials are bounded by the crystal's competing phases, calculated in our DFT code with r²SCAN at 0 K, and by O₂ at 1000 K and 1 bar, with free energies from CODATA and the NIST-JANAF tables. Any lower form of its own formula is ignored.", "p-type limit: 0.89 eV, counted from the valence-band top into the gap. With the Fermi level there, the O vacancy (2+) costs nothing. This is in the growth that favours p-type doping most, with chemical potentials, counted from the elements at 0 K, of −4.85 eV for Ba, −8.90 eV for Ti, −4.18 eV for Sn and −1.10 eV for O, in equilibrium with O₂ gas at 1000 K and 1 bar, solid Ba₂TiO₄ from the Materials Project and solid Ba₂SnO₄ from the Materials Project.", "In that growth, with the Fermi level at the valence-band top, the formation energies, in the order in which the donors would pin it, are −1.77 eV for the O vacancy (2+), 0.26 eV for Ti on O (6+), 1.23 eV for Sn on O (6+), 1.71 eV for interstitial Ti (4+), 2.23 eV for Ti on O (5+, spin 1/2), 1.41 eV for Sn on Ba (2+), 3.57 eV for Sn on O (5+, spin 1/2), 2.89 eV for interstitial Sn (4+), 1.76 eV for Ti on Ba (2+), 0.92 eV for the O vacancy (+, spin 1/2), 3.84 eV for Ba on O (4+), 4.45 eV for Sn on O (4+), 3.60 eV for interstitial Ti (3+, spin 1/2), 5.57 eV for Ti on O (4+), 5.06 eV for interstitial Sn (3+, spin 1/2), 7.00 eV for Sn on O (3+, spin 1/2), 7.05 eV for Ba on O (3+, spin 1/2), 7.85 eV for Ti on O (3+, spin 1/2), 2.92 eV for Sn on Ba (+, spin 1/2), 7.59 eV for interstitial Ba (2+), 7.61 eV for interstitial Sn (2+), 4.09 eV for Ti on Ba (+, spin 1/2), 9.34 eV for Sn on O (2+), 10.19 eV for Ba on O (2+), 10.79 eV for Ti on O (2+, spin 1), 8.94 eV for O on Ti (+, spin 3/2), 12.84 eV for Sn on O (+, spin 1/2), 13.71 eV for Ba on O (+, spin 1/2) and 13.94 eV for Ti on O (+, spin 1/2). For a lower form of Ti on O (6+) there is only a rough estimate from PBEsol, by which it would pin the Fermi level later. Around the O vacancy (2+), its nearest Ti (at first 1.98 Å away) moves about 0.25 Å outwards, and its nearest Sn (at first 2.08 Å away) moves about 0.15 Å outwards.", "n-type limit: 0.98 eV, counted from the conduction-band bottom into the gap. With the Fermi level there, the Sn vacancy (4−) costs nothing. This is in the growth that favours n-type doping most, with chemical potentials, counted from the elements at 0 K, of −2.77 eV for Ba, −4.70 eV for Ti, 0.00 eV for Sn and −3.19 eV for O, in equilibrium with elemental Sn, solid BaTiO₃ from the Materials Project and solid Ba₂TiO₄ from the Materials Project.", "In that growth, with the Fermi level at the conduction-band bottom, the formation energies, in the order in which the acceptors would pin it, are −3.90 eV for the Sn vacancy (4−), −1.48 eV for the Ti vacancy (4−), −0.36 eV for the Ba vacancy (2−), 0.96 eV for O on Ba (4−), 1.19 eV for O on Sn (4−), 2.04 eV for O on Sn (5−, spin 1/2), 2.58 eV for O on Sn (6−), 1.27 eV for Ba on Sn (2−), 2.33 eV for the Ti vacancy (3−, spin 1/2), 4.49 eV for O on Ti (5−, spin 1/2), 6.60 eV for O on Ti (6−), 4.40 eV for O on Ti (4−), 2.26 eV for interstitial O (2−), 3.61 eV for O on Sn (3−, spin 1/2), 5.81 eV for O on Ti (3−, spin 1/2), 4.52 eV for O on Ba (2−), 6.72 eV for O on Sn (2−), 4.14 eV for interstitial O (−, spin 1/2), 8.48 eV for O on Ti (2−), 8.88 eV for Sn on O (2−), 5.63 eV for Ba on Sn (−, spin 1/2), 12.01 eV for Ti on O (2−), 7.53 eV for O on Ba (−, spin 1/2), 9.13 eV for O on Sn (−, spin 1/2), 9.23 eV for Sn on O (−, spin 1/2), 11.05 eV for O on Ti (−, spin 1/2) and 11.72 eV for Ti on O (−, spin 1/2). Where a defect costs more at a greater charge, by these energies it never takes that charge with the Fermi level in the gap. For a lower form of O on Ti (6−) there is only a rough estimate from PBEsol, by which it would pin the Fermi level later. Around the Sn vacancy (4−), its 6 nearest O (at first 2.08 Å away) move about 0.2 Å outwards.", "Interstitial Ba (3+), O on Ba (2+), O on Ba (+), O on Ti (2+), O on Sn (2+) and O on Sn (+) are left out, since each doesn't hold that charge here, and takes electrons from the valence band or from distant atoms. Ba on O (2−), Ti on O (4−), Ti on O (3−), Sn on O (4−), Sn on O (3−), Sn on Ti (2−) and Sn on Ti (−) are left out, since each doesn't hold that charge here, and gives electrons to the conduction band or to distant atoms. Whether a defect holds a charge was tested only in PBEsol or r²SCAN, so a state that is left out might be held with the Fermi level between r²SCAN's band edge and HSE06's. Ti on Sn wasn't calculated, being neutral at the ions' usual charges. But such an added ion may take another charge, so a limit may be too hopeful. A hole or an electron in a wide orbital that is made of a band's own states is taken to move with that band's edge from r²SCAN to HSE06. The formation energies above include that change, which is 1.56 eV for O on Ti (+, spin 3/2), 0.78 eV for the Ti vacancy (3−, spin 1/2) and 0.78 eV for Ba on Sn (−, spin 1/2)."]}, "run_times": {"this_property": ["Our DFT code, HSE06 single point (10 atoms, 4×4×4 k-mesh): 8 s on 16 vCPUs (AMD EPYC).", "Our DFT code, r²SCAN single point with band energies (10 atoms, 5×5×5 k-mesh, bands at 4 k-points): 8 s on 4 vCPUs (Intel Xeon).", "Our DFT code, r²SCAN DFPT Γ-point phonons, permittivity and Born charges with their ground state (10 atoms, 4×4×4 k-mesh, further k-points of its own for the field's response): 24 s on 4 vCPUs (AMD EPYC).", "pydefect, finite-size charge corrections, 166 runs: 1 to 3 s each on 4 vCPUs (AMD EPYC), summing to 5.1 min.", "Its runs, timed or not, include those on the perfect crystal, and any on an element, but not those behind its hull of competing phases."]}}